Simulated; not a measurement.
{"fragment": "HCl", "formula": "HCl", "covered_by": "F*, 20 in the cell, or 12.7 a nm²", "face": "IrSi(011)", "about": "Part of a network of reactions for the thermal atomic layer deposition of IrSi on itself. The slab was cut from the crystal at rev-vdW-DF2's lattice (a = 5.556, b = 3.295, c = 6.265 Å), and is 7.4 Å thick, with its lowest 50% of atoms held and Si outermost. In rev-vdW-DF2 it had the lowest surface energy, by only 1 to 3%, of 38 endings of 9 low-index faces that aren't polar, each in its smallest cell, at chemical potentials midway between those of the film's equilibria with its two neighbouring solids. In rev-vdW-DF2's tests of this slab with Cl, CO and an adatom, a finer k-mesh than the energies' moved an energy of adsorption by up to 0.03 eV (1.6%), and more held layers by 0.07 eV (4.1%), where the percentages are of those energies' mean size.", "method": "Plane-wave PAW DFT in our DFT code. rev-vdW-DF2 made the structures and vibrations, from starts that learned potentials proposed, and r²SCAN+rVV10, optB88-vdW and RPBE are single points on those structures. optB88-vdW is close kin to rev-vdW-DF2, so their agreement shows little. RPBE has no dispersion, so it binds large fragments too weakly, to the slab and to each other. A star marks what is adsorbed. Energies are electronic, with no zero-point energy unless they say so. PET-MAD ran with D3 dispersion. The slab is Ir48Si48, with its lowest 48 atoms held, in a cell of 1.57 nm² by 25 Å, with a dipole correction. Its k-mesh is 2×2 shifted for structures and 2×2 shifted for energies, which are extrapolated from a Gaussian smearing of 0.2 eV. Each energy had a search for lower electronic states. rev-vdW-DF2's also tested for a magnet, and the other methods have spin only where it found one. In a bond or a structure the slab's atoms are marked (s) and the layer's (l), and z is from the slab's highest atom under the layer alone. Atoms count as bonded within 1.22 times the sum of their covalent radii plus 0.1 Å, and hollows of different stacking aren't told apart. Wavenumbers are with the slab held still, so by the reduced mass the stretch of a bond to one of its atoms is too low, by up to about half where that atom is much the lighter. The layer is held still too, so the stretch of a heavy atom's bond to one of its light atoms can be several times too low. The layer's copies are spectators, and whatever the equation names is added to them. Every structure has that same count, which stay whole on the slab but are arranged anew, and its energy is taken against the layer alone, as its own search arranged it, which needn't be the lowest way. What is added can squeeze the spectators into the rest of a small cell, which can cost more than on a wide face at this coverage. Only a metal atom that is added, bare or in a complex, may bond to spectators, and not if one of its ligands is their like. Any other bond to one counts as another species, and so as another step. Whether such a layer would form, or last at a process's temperature, isn't tested here.", "the_layer_alone_in_rev-vdW-DF2": {"copies_by_their_bonds": {"F to 1 Si": 14, "F to 1 Ir and 1 Si": 6}, "it_rebuilds_the_face": "It moves atoms of the slab by up to about 1.6 Å."}, "known_errors": ["Against 9 binding energies of H, O and small molecules on Ru, Rh and Ir, derived from measurements, the mean absolute error was 0.33 eV (29% of the mean size) in rev-vdW-DF2, 0.49 (43%) in r²SCAN+rVV10, 0.33 (29%) in optB88-vdW and 0.29 (25%) in RPBE. In rev-vdW-DF2, all of them were too strong. RPBE's error is mostly that of NH₃ and two alkanes, which it binds too weakly or not at all. In rev-vdW-DF2, 7 differences between them of over 0.2 eV (0.61 on average) were 25% off, and 100% had the right sign. So rev-vdW-DF2 missed our pass mark (0.2 eV and 25%, with differences under 50% off and 85% right in sign). Trends between faces are barely tested. No measured case had a halogen, a precursor or a large ligand, or was on Mo or a compound.", "That check is of clean faces. Among spectators only two values were checked, water's binding among O on Ru and CO's barrier to burning among O on Rh (with 0.44 of a layer, against the measured 0.5), and the mean absolute error was 0.18 eV (20% of the mean size) in rev-vdW-DF2, 0.33 (37%) in r²SCAN+rVV10, 0.18 (21%) in optB88-vdW and 0.27 (30%) in RPBE. These are too few for a pass.", "A lower arrangement may exist. A fragment that is no step's reactant has seldom had such a start.", "Of 161 random states and tops on covered faces, a search twice as long from another seed found one lower by over 0.1 eV for 29 (18%), by 1.12 eV at most, and only a higher one for 25. It found one for 1 of the 2 that had none.", "In 14 random cases with no spin in the narrower cells, VASP's r²SCAN+rVV10 gave the saddles' heights over their two ends within 0.008 eV of this program's on average (1.0% of their mean size), and 0.04 eV at worst."], "search": "The learned potential PET-MAD relaxed 120 starts, and then 128 changes to the lowest. Some were set aside, as one of the slab's atoms left its site (94 starts); a spectator rose out of contact with the slab (10 starts); it broke up (2 starts). Another learned potential relaxed the lowest again. DFT relaxed 4 of the proposed structures.", "reaction": "HCl(g) → HCl*", "its_energy_eV": {"covered": {"rev-vdW-DF2": -0.14, "r²SCAN+rVV10": -0.17, "optB88-vdW": -0.19, "RPBE": 0.02, "range": "0.21 eV, 162% of their mean size (0.05 eV without RPBE)", "signs": "too near zero to tell"}, "clean": {"rev-vdW-DF2": -0.34, "r²SCAN+rVV10": -0.39, "optB88-vdW": -0.36, "RPBE": 0.0}}, "rise_from_the_clean_face_eV": {"rev-vdW-DF2": 0.2, "r²SCAN+rVV10": 0.22, "optB88-vdW": 0.17, "RPBE": 0.02, "range": "0.20 eV, 131% of their mean size (0.05 eV without RPBE)", "signs": "too near zero to tell"}, "in_rev-vdW-DF2": {"bonded": "it lies clear of the slab", "bonded_on_the_clean_face": "no bond to the slab", "bonds_to_the_slab_Å": "none, and the nearest contact is 3.93 Å", "own_bonds_Å": {"Cl1–H2": 1.29}, "bader_charge_e": 0.01, "bader_charges_e": {"Cl1": -0.28, "H2": 0.29}, "work_function_eV": {"the_layer_alone": 7.12, "with_it": 7.27}, "wavenumbers_cm-1": "21 30 49 148 194 2841", "to_the_nearest_spectators_Å": ["H2–F(l) 2.43", "Cl1–F(l) 3.37", "Cl1–F(l) 3.40"], "structure_Å": "Cl1 0.00 0.00 3.35; H2 -0.85 -0.75 2.74; F(l) -2.41 -1.94 1.31; F(l) -2.07 0.73 0.79; F(l) 0.25 -1.98 0.59"}, "doubts": ["Some of these results are doubtful; see the notes after them."], "notes_on_the_results": {"doubts": ["HCl*, with the layer, moves an atom of the slab by about 2.11 Å, so it doesn't simply lie on the face as that was cut.", "The layer itself may not last. In rev-vdW-DF2 a structure of it in which one of the slab's atoms left its site lay 0.42 eV lower, and was set aside."]}, "run_times": ["a search for a fragment's layers with the learned potential PET-MAD (120 atoms): 2,787 s on 16 vCPUs (AMD EPYC).", "anneals by molecular dynamics, and relaxations with a learned potential, and not DFT (116 atoms): 108 s on one shared H100.", "relaxations with a learned potential, and not DFT, 2 runs (116 to 118 atoms): 1 to 2 s each on one shared H100.", "rev-vdW-DF2 relaxation of a slab in our DFT code, 9 runs (116 to 118 atoms): 159 to 416 s each on 16 vCPUs (AMD EPYC, Intel Xeon).", "rev-vdW-DF2 single point on a slab in our DFT code, with a search for lower electronic states, 6 runs (116 to 118 atoms): 40 to 457 s each on 16 vCPUs (AMD EPYC, Intel Xeon).", "a search for a fragment's poses with the learned potential PET-MAD (98 atoms): 233 s on 16 vCPUs (Intel Xeon).", "a search for a fragment's poses among spectators with the learned potential PET-MAD (118 atoms): 2,931 s on 16 vCPUs (Intel Xeon).", "r²SCAN+rVV10 single point on a slab in our DFT code, with a search for lower electronic states, 3 runs (116 to 118 atoms): 165 to 322 s each on 16 vCPUs (AMD EPYC, Intel Xeon).", "optB88-vdW single point on a slab in our DFT code, with a search for lower electronic states, 3 runs (116 to 118 atoms): 41 to 113 s each on 16 vCPUs (AMD EPYC, Intel Xeon).", "RPBE single point on a slab in our DFT code, with a search for lower electronic states, 3 runs (116 to 118 atoms): 44 to 73 s each on 16 vCPUs (AMD EPYC, Intel Xeon).", "rev-vdW-DF2 force constants of an adsorbate by finite differences in our DFT code (118 atoms): 311 s on 16 vCPUs (AMD EPYC)."]}